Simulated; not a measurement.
{"formula": "Ba3In2P4", "space_group": "Pnnm", "property": "band gap under pressure", "method": {"name": "r²SCAN+rVV10, from cells of slightly less and more volume with the shape and atoms relaxed, at 0 K", "program": "dft", "known_error": "In our tests of r²SCAN on nine mostly stiff crystals without moments, the gap's dE/d ln V was on average 1.0 eV from the measured one and its dE/dP 7 meV per GPa, though a soft crystal's error per GPa can be many times that."}, "caution": "The crystal's structure or ground state is in some doubt; see the notes after the results.", "structure": {"cell": {"a": 7.395, "b": 16.759, "c": 4.386}, "sites": [["Ba", "2a", 0, 0, 0], ["Ba", "4g", 0.3101, 0.2028, 0], ["In", "4g", 0.1268, 0.4179, 0], ["P", "4g", 0.2221, 0.5664, 0], ["P", "4g", 0.2604, 0.8399, 0]], "relaxed_in": "r²SCAN+rVV10", "starting_structure": "a guess, made by putting other elements into another crystal's structure, and relaxing or resizing it with learned potentials"}, "values": {"gap_slope_with_pressure_meV_per_GPa": 34.8, "gap_slope_with_log_volume_eV": -1.42, "least_direct_gap_slope_with_log_volume_eV": -1.42, "hydrostatic_bulk_modulus_GPa": 40.9}, "ground_state": {"method": "r²SCAN+rVV10", "program": "dft", "energy_above_hull_meV_per_atom": 11, "band_gap_eV": 0.79, "magnetic_order": "none"}, "notes_on_the_results": {"notes": ["With 2% less and more volume (steps of 0.02 in ln V), and the shape and atoms relaxed, the pressure changes by +0.85 and −0.79 GPa, which is a bulk modulus of 40.9 GPa. Each 1% of volume changes a by 0.66%, b by 0.15% and c by 0.18%.", "The r²SCAN+rVV10 gap changes by +28 meV when squeezed and by −29 meV when stretched, so dE/d ln V is −1.42 eV and dE/dP is 34.8 meV per GPa.", "The gap stays direct, so the least direct gap has nearly the same slope.", "The remaining notes are on the crystal's structure and ground state.", "The crystal lies 11 meV per atom above another structure of this formula, one from the Materials Project in space group C2/c.", "At its size, the gap in r²SCAN+rVV10 is typically 20 to 40% too narrow, by our tests, and can be under half the real one."]}, "run_times": {"this_property": ["r²SCAN+rVV10 relaxation in a fixed cell, 6 runs (18 atoms, 80 k-points): from 18 s (3 steps) to 31 s (4 steps) on 16 vCPUs (AMD EPYC), summing to 2.1 min.", "r²SCAN+rVV10 single point with band energies, 3 runs (18 atoms, 48 k-points): from 10 s (bands at 44 k-points) to 19 s (bands at 29 k-points) on 16 vCPUs (AMD EPYC), summing to 42 s.", "Together these used 45 vCPU-minutes."]}}